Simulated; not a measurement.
{"formula": "YAuSnS3", "space_group": "Pnma", "property": "spin–orbit splittings at the band edges", "method": {"name": "r²SCAN with spin–orbit coupling", "program": "dft", "known_error": "In our tests on 11 semiconductors with no atom heavier than tellurium, r²SCAN's split-off energies were typically 5% under the measured ones (in Carrier and Wei, arXiv:cond-mat/0403409), while its gaps are usually too narrow, and its spin splittings have had only one test against measurement (Sakano et al., arXiv:1205.3005)."}, "notes": ["The bands, and so the gap, were made self-consistent with spin–orbit coupling, with no atom moved.", "The crystal has an inversion, which with time reversal keeps every level twofold, so no band's spins are split.", "Coordinates of k are in the reciprocal axes of the conventional cell."], "values": {"r²SCAN_gap_without_the_coupling_eV": 0.59, "r²SCAN_gap_with_the_coupling_eV": 0.55, "valence_top_at": "Γ", "conduction_bottom_at": "near k = (0, 0.46, 0)", "valence_spin_splitting_meV": 0, "valence_spin_splitting_coefficient_α_eV_Å": 0, "conduction_spin_splitting_meV": 0, "conduction_spin_splitting_coefficient_α_eV_Å": 0}, "structure": {"cell": {"a": 9.997, "b": 4.004, "c": 14.444}, "sites": [["Y", "4c", 0.1718, 0.25, 0.0367], ["Au", "4c", 0.1976, 0.25, 0.3521], ["Sn", "4c", 0.0167, 0.25, 0.7068], ["S", "4c", 0.1522, 0.25, 0.5086], ["S", "4c", 0.3033, 0.25, 0.2096], ["S", "4c", 0.4935, 0.25, 0.6088]], "relaxed_in": "r²SCAN", "starting_structure": "a calculated one from the Open Quantum Materials Database"}, "ground_state": {"method": "r²SCAN", "program": "dft", "energy_above_hull_meV_per_atom": 26, "magnetic_order": "none"}, "notes_on_the_results": {"notes": ["Without the coupling, neither edge is a threefold level that lies clear of the other bands, so no split-off energy is given.", "The remaining notes are on the crystal's structure and ground state.", "At its size, the gap in r²SCAN is typically 20 to 40% too narrow, by our tests, and can be under half the real one."]}, "run_times": {"this_property": ["r²SCAN+SOC single point with band energies (24 atoms, 36 k-points, with a search for the band edges over many further k-points): 30 s on 16 vCPUs (AMD EPYC)."]}}